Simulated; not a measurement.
{"formula": "Ca2Bi2Se5", "space_group": "P-3m1", "property": "point defect", "of": {"defect": "La on Ca's site"}, "method": {"name": "r²SCAN+rVV10 supercell at one k-point, searched from several starting structures in PBEsol, corrected for its size, and set against HSE06's band edges", "program": "VASP 6.6.1, with our DFT code for the band edges and the permittivity, and pydefect 0.10.1 for the correction"}, "notes": ["Charges from +1 to −1 were calculated, in a supercell of 63 atoms whose images lie 11.0 Å apart. There, at one mean-value k-point, away from Γ, VASP relaxed ten defect structures with PBEsol, and then, with r²SCAN+rVV10, the best at each charge that the defect held. A relaxation stops, often at its first step in the second functional, once it is predicted to gain under 4 meV more in the first or 8 meV in the second, and that gain is counted. One that runs out of steps may have up to 50 meV left. The size correction (after Kumagai and Oba) uses a static permittivity of 12 to 37 by axis.", "Only the nearest neighbours are listed, so longer bonds may be left out.", "The remaining notes are on the crystal's structure and ground state.", "The ground state's two gaps alone don't show whether spin–orbit coupling has inverted the bands.", "Without spin–orbit coupling, the gap in r²SCAN+rVV10 of a compound of Pb, Bi or Po can be far wider than the real one, as it is in PbTe and Bi₂Te₃.", "With spin–orbit coupling a gap in r²SCAN+rVV10 is usually too narrow, unless the bands are inverted, so it needn't be nearer the real one than the gap without."], "caution": "Some of these results are doubtful; see the notes after them.", "structure": {"cell": {"a": 4.163, "c": 16.638}, "sites": [["Ca", "2d", "1/3", "2/3", 0.1027], ["Bi", "2c", 0, 0, 0.3227], ["Se", "1a", 0, 0, 0], ["Se", "2d", "1/3", "2/3", 0.4147], ["Se", "2d", "1/3", "2/3", 0.7955]], "relaxed_in": "r²SCAN+rVV10", "starting_structure": "a calculated one, made by putting other elements into a structure from the Materials Project or the Crystallography Open Database and relaxing it with the learned potential PET-OMat"}, "values": {"host_band_gap_eV": 1.44, "stable_charges": [1, 0], "transition_levels": [{"charges": "+1/0", "above_valence_band_eV": 1.44, "below_conduction_band_eV": 0.01, "kind": "shallow donor"}], "formation_energy_with_fermi_level_at_valence_band_top_eV": {"+1": -0.48, "0": 0.95}, "formation_energy_with_fermi_level_in_mid_gap_eV": 0.24, "growth_for_these_energies": {"favours_the_defect": "most", "chemical_potentials_from_elements_at_0_K_eV": {"La": -4.79, "Ca": -3.94}, "in_equilibrium_with": ["the phases into which the crystal would decompose, in its place", "elemental Bi", "solid Bi₂Se₃ from the Materials Project", "solid CaSe from the Materials Project", "solid La₂Se₃ (structure by analogy)"]}}, "ground_state": {"method": "r²SCAN+rVV10", "program": "our DFT code", "energy_above_hull_meV_per_atom": 15, "magnetic_order": "none"}, "notes_on_the_results": {"notes": ["Aligned by the mean electrostatic potential, HSE06's valence-band top lies 0.20 eV below r²SCAN+rVV10's, and its conduction-band bottom 0.05 eV above r²SCAN+rVV10's, whose gap is 1.19 eV with the supercell's settings. These values leave out spin–orbit coupling, which narrows the ground state's gap by 0.69 eV. Unless it is said below, a deep level stays put while those edges move, so its depth changes by that edge's shift.", "The level (+1/0) is shallow: no deeper state of its electron was found by a search that began in PBEsol, and a hydrogen-like model with a calculated band mass of 0.28 free-electron masses binds it by under 0.01 eV.", "At a charge of +1, it has 6 Se at 2.97 Å, where Ca had 6 Se at 2.94 Å.", "These energies put the crystal 15 meV per atom above its competing phases of other formulas, which is within the functional's error, so it is taken as level with them, which narrows the chemical potentials' range or fixes them.", "Where La has a partly filled d or f shell, its levels are less sure, since r²SCAN misplaces such a shell. At a charge of −1 the extra electrons spread widely from each of the search's usual starting structures that settled in PBEsol, whose conduction band lies too low. So four distorted starting structures were relaxed again at a k-point where that band lies 0.30 eV higher. None gave a settled structure with those electrons localised in the gap. A DX centre isn't ruled out.", "With the Fermi level less than 0.48 eV above the valence-band top its energy is below zero, so it would form until it had pushed the Fermi level back."], "on_the_method": {"known_error": "Twenty donors' levels were 0.15 eV from measured ones on average, but the seven deeper than 0.1 eV were 0.4 off and the worst 1.4; formation energies were 0.5 eV off for Schottky and Frenkel pairs, nearly all in halides, and a like calculation of neutral oxygen vacancies was 0.8 eV off."}}, "run_times": {"this_property": ["Our DFT code, r²SCAN single point, 2 runs (9 atoms): 6 s (36 k-points) and 13 s (225 k-points) on 4 vCPUs (AMD EPYC).", "Our DFT code, r²SCAN single point with band energies, 2 runs (9 atoms, 36 k-points): 7 s (bands at 5 k-points) and 18 s (bands at 59 k-points) on 4 vCPUs (AMD EPYC).", "Our DFT code, HSE06 single point (9 atoms, 98 k-points): 47 s on 16 vCPUs (AMD EPYC).", "Our DFT code, r²SCAN single point with band energies (9 atoms, 98 k-points, bands at 4 k-points): 9 s on 4 vCPUs (AMD EPYC).", "Our DFT code, r²SCAN DFPT Γ-point phonons, permittivity and Born charges with their ground state (9 atoms, 144 k-points, further k-points of its own for the field's response): 55 s on 16 vCPUs (AMD EPYC).", "pydefect, finite-size charge corrections, 12 runs: 2 to 3 s each on 4 vCPUs (AMD EPYC), summing to 27 s.", "Its runs, timed or not, include those on the perfect crystal, and any on an element, but not those behind its hull of competing phases."]}}